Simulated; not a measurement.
{"formula": "Ba2GeTe3", "space_group": "C2/c", "property": "effective masses", "method": {"name": "r²SCAN+rVV10 without spin–orbit coupling or phonons, as the bare bands' conductivity masses, averaged over each edge's carriers at 300 K", "program": "The DFT code and BoltzTraP2 26.3.1", "known_error": "In our tests against HSE06 with spin–orbit coupling, r²SCAN's mean masses were 8% off for the electrons of 12 semiconductors and 13% off for the holes of nine, which were mostly too light."}, "notes": ["A carrier's mass is the harmonic mean over directions.", "The distance to the next band is the least at one k-point, among the states within 0.1 eV of the edge.", "Spin–orbit coupling on its heavy atoms can change the masses markedly.", "Coordinates of k are in the reciprocal axes of the conventional cell.", "The remaining notes are on the crystal's structure and ground state.", "The gap in r²SCAN+rVV10 is typically 20 to 30% too narrow, by our tests."], "structure": {"cell": {"a": 15, "b": 6.908, "c": 9.44, "beta": 108.35}, "sites": [["Ba", "8f", 0.1721, 0.0013, 0.0859], ["Ge", "4e", 0, 0.4563, 0.25], ["Te", "4e", 0, 0.0591, 0.25], ["Te", "8f", 0.1467, 0.4991, 0.5735]], "relaxed_in": "r²SCAN+rVV10", "starting_structure": "a calculated one from the Alexandria database"}, "values": {"electron_mass_mₑ": 0.56, "electron_masses_by_direction_mₑ": {"at 11° from the normal to the ab plane": 0.39, "along b": 0.61, "at 11° from a": 0.86}, "electron_density_of_states_mass_mₑ": 0.72, "effective_density_of_conduction_states_at_300_K_per_cm3": 1.5e+19, "conduction_bottom_at": "Γ", "distance_to_the_next_conduction_band_eV": 0.1, "hole_mass_mₑ": 1.6, "hole_masses_by_direction_mₑ": {"along b": 1.3, "at 10° from c": 1.6, "at 10° from the normal to the bc plane": 2.4}, "hole_density_of_states_mass_mₑ": 3.2, "effective_density_of_valence_states_at_300_K_per_cm3": 1.5e+20, "valence_top_at": "near k = (0.26, 0, 0.4)", "distance_to_the_next_valence_band_eV": 0.0}, "ground_state": {"method": "r²SCAN+rVV10", "program": "dft", "energy_above_hull_meV_per_atom": 134, "magnetic_order": "none"}, "run_times": {"this_property": ["r²SCAN+rVV10 single point with band energies, 6 runs (12 atoms, 30 k-points): from 10 s (bands at 40 k-points) to 33 s (bands at 320 k-points) on 16 vCPUs (AMD EPYC), summing to 2.5 min.", "r²SCAN+rVV10 single point with band energies (12 atoms, 30 k-points, bands at 1 k-point): 15 s on 4 vCPUs (AMD EPYC).", "BoltzTraP2, band interpolation and Boltzmann transport (12 atoms, 7 bands, 652 irreducible k-points): 23 s on 4 vCPUs (AMD EPYC).", "Together these used 42 vCPU-minutes."]}}